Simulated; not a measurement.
{"formula": "V3O5", "space_group": "P-1", "property": "a calculation that gave no result", "of": {"calculation": "a search for hops in a learned potential", "settings": {"ion": "O", "by": "interstitial"}}, "method": {"name": "a search for hops in a learned potential, for the crystal as relaxed in r²SCAN+U (U = 1 eV on V)", "program": "UPET 0.3.1, and the DFT code"}, "notes": ["The remaining notes are on the crystal's structure and ground state.", "In our tests on oxides, the gap in r²SCAN with a U missed measured ones by 0.5 eV on average, and was about as often too wide as too narrow.", "r²SCAN+U can choose the wrong magnetic order, or give one to a crystal that really has none.", "With a U, an order of the d orbitals can distort a crystal far more than it really does."], "structure": {"cell": {"a": 5.086, "b": 5.62, "c": 6.948, "alpha": 108.93, "beta": 90.8, "gamma": 116.69}, "sites": [["V", "1a", 0, 0, 0], ["V", "1b", 0, 0, 0.5], ["V", "2i", 0.3618, 0.733, 0.2758], ["V", "2i", 0.3721, 0.738, 0.7769], ["O", "2i", 0.0502, 0.3957, 0.1647], ["O", "2i", 0.1926, 0.9921, 0.2485], ["O", "2i", 0.2673, 0.8333, 0.5516], ["O", "2i", 0.3471, 0.3728, 0.6613], ["O", "2i", 0.4168, 0.1532, 0.939]], "relaxed_in": "r²SCAN+U (U = 1 eV on V)", "starting_structure": "a calculated one from the Materials Project"}, "ground_state": {"method": "r²SCAN+U", "program": "dft", "energy_above_hull_meV_per_atom": 0, "magnetic_order": "ferromagnetic"}, "notes_on_the_results": {"notes": ["No barrier is given for interstitial O, since the search in the learned potential failed to reach the saddle of a hop that may decide the barrier. So DFT had no sound path to calculate. The search ran in the learned potential PET-OMat, in a supercell of 128 atoms that repeats every 11.1 Å, with the crystal's lattice held. The interstitial and its saddles were then relaxed again in a cell of 256 atoms (12.4 Å), whose energies are given. The potential has no notion of charge. The interstitial can rest in several forms. Form A is a pair of O atoms 2.15 Å apart that share one O1 site. Form B, which is 0.01 eV higher, is at (0.77, 0.53, 0.01), with 3 V at 1.83 to 2.10 Å and 6 O at 2.21 to 2.55 Å. Form C, which is 0.24 eV higher, is at (0.27, 0.35, 0.29), with 3 V at 1.86 to 2.00 Å and 3 O at 2.16 to 2.20 Å. Form D, which is 0.30 eV higher, is at (0.07, 0.32, 0.81), with 4 V at 1.99 to 2.26 Å and 3 O at 2.12 to 2.28 Å. Form E, which is 0.28 eV higher, is at (0.27, 0.47, 0.48), with 3 V at 1.86 to 2.13 Å and 6 O at 2.22 to 2.54 Å. Form F is 0.54 eV higher and G is 0.68 eV higher. Energies are counted from the interstitial's lowest form. The interstitial's lowest hops are one from form A to form D, in which 3 atoms move, but not in step, by 2.13, 1.58 and 1.00 Å, with its saddle at 0.44 eV; one from form A to form C, in which 2 atoms move together, by 1.00 and 0.96 Å, at 0.45 eV; one from form A to form D, in which 2 atoms move together, by 1.65 and 1.20 Å, at 0.51 eV; one from form A to form D, in which 2 atoms move together, by 1.71 and 1.20 Å, at 0.52 eV; one from form A to form E, in which 2 atoms move together, by 1.33 and 1.00 Å, at 0.54 eV. Of 80 candidate hops, 16 were followed to a saddle. The search dropped 7 of the 80 beforehand, for lying over about 5 eV halfway or for sliding to another resting place. As the potential relaxes them, without DFT, the hops that it followed to a saddle cross the crystal along b at 0.51 eV, which is at best an upper limit. That figure doesn't count as a value. Halfway along, and roughly relaxed by the potential in the smaller cell, 2 hops whose saddles weren't reached lie at 0.22 eV and 0.37 eV. The search broke down there, so that is no result. Every barrier, place, length and energy here, but the perfect crystal's, comes from structures that the learned potential relaxed and DFT didn't. Fixed settings of the search for hops, unless a run says otherwise: BFGS relaxes the defect's forms to 0.015 eV/Å or for 150 steps, whichever comes first. Each hop is first relaxed halfway along, in up to 5 of the roomiest ways past the atoms in between. Only hops that may bear on a barrier, and a few more, get a band, by one of those ways. Another way gets one only if its middle lies below that band's top, so a lower way can be missed. A band starts with 5 to 9 images between its ends, and has springs of 1 eV/Å² and the improved tangent. FIRE moves it to 0.3 eV/Å or for 25 steps, and then, with its top image climbing and looser limits for the others, to 0.04 eV/Å or for 80 steps. A band that passes a resting place is split there. A top image that hasn't settled is then moved on its own, by BFGS. A hop is given up if its ends relax to other places, if over 0.12 eV/Å is left on its top image, or if an atom jumps over 2.2 Å between images. In a larger cell BFGS relaxes each form and saddle to 0.01 eV/Å or for 110 steps, with a saddle kept from moving along its unstable mode, or along its band if none is found. It counts as lost there if its fastest atom's distance to one of its 4 nearest neighbours changes by over 0.3 Å. Any band still running 120 minutes into the search is stopped, and so is any relaxation at 180 minutes. Fixed settings of the denser bands in PET-OMat: up to 12 hops that still have no saddle, and may decide the easiest path or the barrier that was asked for, get such bands from two starts, and keep the lower. Those have 7 to 35 images between their ends, whatever number the run has set, and springs of 5 eV/Å². FIRE moves them whole for up to 250 steps, and only then do their top images climb, by BFGS. They are given up 220 minutes into the search, and in this potential the search's other two limits on time are 180 minutes longer than usual. Within one search, any second potential only recalculates the energies, with no atom moved, and its figures aren't given here.", "The remaining notes are on the crystal's structure and ground state.", "The crystal's relaxation began in space group C2/c with 16 atoms in the primitive cell, and didn't keep that symmetry.", "The gap depends on the magnetic order: on the k-points of the final runs in r²SCAN+U, an order with opposed spins at +9.7 meV per V has a gap about 0.3 eV wider than the given order's."]}, "run_times": {"this_calculation": ["The learned potential PET-OMat, relaxations and nudged elastic bands for an interstitial's hops, then single points of the smaller cell in MACE-MPA-0 (129 atoms, at least 16 paths, minima and saddles relaxed again with 257 atoms): 4.0 h on 16 vCPUs (AMD EPYC)."]}}